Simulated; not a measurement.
{"property": "cleavage", "host": "Cu3Pd", "host_structure": "L1₂", "plane": "(1 1 1)", "series": ["The cleavage of L1₂ Cu3Pd", "The cleavage of L1₂ crystals on (1 1 1)"], "definition": "The work of separation is the energy to part the crystal at a cut, per unit area, and so is the sum of the two new faces' energies. The rigid one moves the two sides apart with no atom relaxed, and the traction is its slope with the opening. The cut is the one with the lowest relaxed work that was found in the plane's own cell, and the lowest work also counts any wider cell that was searched. Griffith's toughness is the stress intensity at which a sharp mode-I crack on this plane releases the lowest work, by anisotropic elasticity in plane strain. It is given as a range over the directions of the crack's front. It leaves out lattice trapping and plastic flow, so a ductile metal's real toughness is far higher. The z axis is the plane's normal, so a slab's upper face is (1 1 1).", "method": "r²SCAN in VASP 6.6.1 (a patched build), on 32 atoms that are 17.0 Å thick, in a cell of 5.19 × 5.19 Å at 60°, with about 12.5 Å of vacuum once they're apart. The learned potential PET-MAD ranked 4 cuts of the plane's own cell, and searched the lowest for other forms, in 38 relaxations from shakes and bursts of heat. It searched 1 doubled cell likewise, for reconstructions and stepped cuts, in 129 more. r²SCAN then relaxed the starts that are listed, and every value and structure here is DFT's. No atom was added or removed, and a reconstruction of a longer period would be missed. Proposed forms in which a layer peels off were left out, since in a metastable crystal they begin another phase. So were clean faces on which the search's heat or hard shakes had put an atom on another element's site, or sunk one metal below another, which takes diffusion. The slab's middle, with 8 of its atoms, was held as in the crystal. The rest was relaxed on 36 k-points, and the energy is on 81 k-points, with Methfessel–Paxton smearing of 0.2 eV and, where its faces differ, a dipole correction. A relaxation had that only if the slab has a gap and its two vacuum levels differ by over 1 eV. The closed cell has the same points in the plane, and its cut was opened by lengthening its third vector, with fewer points along that as it opens, which can move the curve's tail by up to 3% of the work. All values are from plane waves to 600 eV and the PAW datasets Cu_GW and Pd_sv_GW. Stresses were corrected for the basis's Pulay stress. Moments, parallel on each face, were tried on any d elements among the atoms that lose bonds. A magnetic state is given if it's over 4 meV lower, so where moments are just setting in, a traction can be too high by a few per cent of the peak. PBEsol, RPBE and r²SCAN+rVV10 repeated the key energies, and the traction at r²SCAN's peak, as single points on its structures, strained to their own lattices, but for r²SCAN+rVV10, which is on r²SCAN's. The other functionals had the starting moments of r²SCAN's magnetic states, and tried no others. Bader's charges are from critic2. Neighbours are listed out to 3.17 Å, or to 1.22 times the nearest one's distance if that is more, and gaps are those on the k-mesh. There is no spin–orbit coupling, zero-point motion or temperature.", "known_errors": "The main method missed its check against published measurements, most of them taken from abstracts or at second hand: Griffith's toughness was off by 64% (1.3 MPa√m) at the median of 12 measured planes of metallic crystals, and too low in 9, as plastic flow adds to the real one, and the order was right in 60% of the pairs whose measurements differ by over 30%. The plane of lowest toughness was one that is seen to cleave most readily in 36 of 47 crystals. In a sample of planes, a finer k-mesh or a thicker slab moved the work by under 1%, but by 3% where a face reconstructs deeply. Single points in a second code, our DFT code, on the same structures gave most works within 2%, and all within about 4%. With dispersion a slab still attracts its images: twice the vacuum raised such functionals' works by up to 0.013 J/m², which is 3% of a layered crystal's. A harder search of the wider cells was then added wherever a wider form competes, except in metallic elements, but such a plane may have a still lower one. The traction is that of the cut of the lowest rigid work, and on the learned potential another cut's peak is over 10% lower in 4% of planes.", "rigid_work_of_separation_J_per_m2": {"r2SCAN": 3.04, "PBEsol": 3.26, "RPBE": 2.17, "r2SCAN+rVV10": 3.66}, "relaxed_work_of_separation_J_per_m2": {"r2SCAN": 3.01, "PBEsol": 3.23, "RPBE": 2.15, "r2SCAN+rVV10": 3.62}, "agreement_on_the_lowest_work": "The methods span 1.47 J/m², or 49% of their mean size.", "peak_traction_GPa": {"r2SCAN": 22.0, "PBEsol": 24.0, "RPBE": 17.5, "r2SCAN+rVV10": 23.9}, "agreement_on_the_traction": "The methods span 6.5 GPa, or 30% of their mean size.", "opening_at_the_peak_r2SCAN_ang": 0.45, "Griffith_toughness_r2SCAN_MPa_sqrt_m": [0.72, 0.73], "stiffness_along_the_normal_r2SCAN_GPa": 274, "cut": {"bonds_broken_in_the_cell": "6 Cu–Cu of 2.60 Å, 6 Cu–Pd of 2.60 Å", "outermost_atoms": "3 Cu + 1 Pd on both faces", "gap_between_its_atomic_planes_ang": 2.12, "bonds_broken_per_nm2": 51.4, "rigid_work_per_broken_bond_r2SCAN_eV": 0.37}, "perfect_crystal_r2SCAN": {"space_group": "Pm-3m (221)", "conventional_cell_to_which_the_indices_refer": {"a_ang": 3.671}, "atoms": [{"element": "Cu", "neighbours_ang": "8 Cu at 2.596, 4 Pd at 2.596", "bader_charge_e": 0.13}, {"element": "Pd", "neighbours_ang": "12 Cu at 2.596", "bader_charge_e": -0.38}]}, "rigid_opening_r2SCAN": {"columns": ["opening_ang", "energy_J_per_m2", "traction_GPa"], "rows": ["0 | 0.0 | 0.03", "0.15 | 0.109 | 13.5", "0.3 | 0.367 | 20.0", "0.45 | 0.685 | 22.0", "0.6 | 1.01 | 21.5", "0.8 | 1.413 | 18.8", "1.05 | 1.835 | 14.9", "1.4 | 2.27 | 10.1", "1.9 | 2.65 | 5.46", "2.6 | 2.9 | 2.18", "3.6 | 3.01 | 0.54", "apart | 3.04 | –"]}, "starts_on_the_coarser_mesh_r2SCAN": [{"start": "the rigid cut", "work_J_per_m2": 3.01, "ended": "as the one given"}, {"start": "a shake of the best", "work_J_per_m2": 3.01}], "relaxed_slab_r2SCAN": {"work_function_eV": 4.8, "outermost_atoms_of_either_face": [{"element": "Pd", "depth_ang": 0.0, "moved_outwards_ang": 0.03, "moved_sideways_ang": 0.0, "neighbours_ang": "9 Cu at 2.599", "bader_charge_e": -0.36}, {"element": "Cu", "depth_ang": 0.07, "moved_outwards_ang": -0.04, "moved_sideways_ang": 0.03, "neighbours_ang": "4 Cu at 2.548, 1 Pd at 2.580, 2 Pd at 2.597, 2 Cu at 2.645", "bader_charge_e": 0.09}, {"element": "Cu", "depth_ang": 2.13, "moved_outwards_ang": 0.01, "moved_sideways_ang": 0.01, "neighbours_ang": "2 Cu at 2.550, 2 Cu at 2.577, 4 Pd at 2.597, 2 Cu at 2.598, 2 Cu at 2.615", "bader_charge_e": 0.15}, {"element": "Pd", "depth_ang": 2.14, "moved_outwards_ang": 0.0, "moved_sideways_ang": 0.0, "neighbours_ang": "3 Cu at 2.580, 9 Cu at 2.595", "bader_charge_e": -0.36}], "structure": {"cell_ang": [[5.192, 0.0, 0.0], [2.596, 4.496, 0.0], [0.0, 0.0, 27.3]], "atoms_ang": ["Cu 3.869 0.764 6.290", "Cu 2.596 2.969 6.290", "Cu 1.323 0.764 6.290", "Pd 5.192 2.998 6.225", "Cu 6.481 2.254 8.359", "Cu 5.192 4.486 8.359", "Cu 3.903 2.254 8.359", "Pd 7.788 4.496 8.369", "Cu 9.086 3.747 10.484", "Cu 7.788 5.995 10.484", "Cu 6.490 3.747 10.484", "Pd 10.384 5.995 10.471", "Cu 11.682 5.246 12.609", "Cu 10.384 7.494 12.609", "Cu 9.086 5.246 12.609", "Pd 12.980 7.494 12.609", "Cu 14.278 6.745 14.728", "Cu 12.980 8.993 14.728", "Cu 11.682 6.745 14.728", "Pd 15.576 8.993 14.728", "Cu 16.874 8.243 16.853", "Cu 15.576 10.492 16.853", "Cu 14.278 8.243 16.853", "Pd 18.172 10.492 16.866", "Cu 19.479 9.737 18.978", "Cu 18.172 12.001 18.978", "Cu 16.865 9.737 18.978", "Pd 20.768 11.990 18.968", "Cu 22.091 11.227 21.047", "Cu 20.768 13.518 21.047", "Cu 19.445 11.227 21.047", "Pd 23.364 13.489 21.112"]}}, "run_times": ["r²SCAN relaxation of the crystal, in VASP (4 atoms): 341 s on 16 vCPUs (AMD EPYC).", "a search of cuts and their faces on the learned potential PET-MAD (32 atoms): 204 s on 16 vCPUs (Intel Xeon).", "r²SCAN relaxation of a slab, in VASP (32 atoms): 1,768 s on 32 vCPUs (AMD EPYC).", "r²SCAN trial of moments, in VASP (32 atoms): 1,199 s on 32 vCPUs (AMD EPYC).", "r²SCAN relaxation of a slab, from a shake, in VASP (32 atoms): 2,446 s on 32 vCPUs (AMD EPYC).", "r²SCAN single point of the closed cell, in VASP (32 atoms): 773 s on 32 vCPUs (AMD EPYC).", "r²SCAN single point of a slab, in VASP, 2 runs (32 atoms): 565 to 1,735 s each on 32 vCPUs (AMD EPYC).", "r²SCAN single point of a partly opened cut, in VASP, 10 runs (32 atoms): 526 to 1,681 s each on 32 vCPUs (AMD EPYC, Intel Xeon).", "PBEsol relaxation of the crystal, in VASP (4 atoms): 59 s on 16 vCPUs (AMD EPYC).", "PBEsol single point of the closed cell, in VASP (32 atoms): 260 s on 32 vCPUs (Intel Xeon).", "PBEsol single point of a slab, in VASP, 2 runs (32 atoms): 460 to 625 s each on 32 vCPUs (Intel Xeon).", "PBEsol single point of a partly opened cut, in VASP (32 atoms): 339 s on 32 vCPUs (Intel Xeon).", "RPBE relaxation of the crystal, in VASP (4 atoms): 41 s on 16 vCPUs (AMD EPYC).", "RPBE single point of the closed cell, in VASP (32 atoms): 585 s on 32 vCPUs (AMD EPYC).", "RPBE single point of a slab, in VASP, 2 runs (32 atoms): 542 to 553 s each on 32 vCPUs (AMD EPYC).", "RPBE single point of a partly opened cut, in VASP (32 atoms): 661 s on 32 vCPUs (AMD EPYC).", "r²SCAN+rVV10 single point of the closed cell, in VASP (32 atoms): 766 s on 32 vCPUs (AMD EPYC).", "r²SCAN+rVV10 single point of a slab, in VASP, 2 runs (32 atoms): 438 to 575 s each on 32 vCPUs (AMD EPYC, Intel Xeon).", "r²SCAN+rVV10 single point of a partly opened cut, in VASP (32 atoms): 939 s on 32 vCPUs (AMD EPYC).", "a search of faces in a wider cell on the learned potential PET-MAD (64 atoms): 602 s on 16 vCPUs (Intel Xeon).", "r²SCAN phonons and stiffness of the unstrained crystal, in VASP (32 atoms): 3,259 s on 32 vCPUs (Intel Xeon)."]}